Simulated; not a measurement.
{"formula": "Y3Pd5Cu2", "space_group": "P4/mbm", "property": "electric field gradients and quadrupole couplings", "method": {"name": "r²SCAN", "program": "our DFT code", "known_error": "In our tests on 74 crystals, 83 quadrupole couplings of various elements lay typically 10% from the measured ones, and within 25% four times in five, though small ones can be far off."}, "notes": ["The gradients are for atoms at rest. Vzz is the tensor's principal value of largest size. A coupling is the size of eQVzz/h, for the isotope's tabulated quadrupole moment Q (Stone, IAEA, INDC(NDS)-0833, 2021). A site's number counts its element's sites in the structure's order."], "caution": "Some of these results are doubtful; see the notes after them.", "values": {"sites": {"Y1": {"Vzz_1e21_V_per_m2": -6.58, "asymmetry": 0.0}, "Y2": {"Vzz_1e21_V_per_m2": -4.62, "asymmetry": 0.43}, "Pd1": {"Vzz_1e21_V_per_m2": -9.38, "asymmetry": 0.73, "isotope": "105Pd", "quadrupole_coupling_size_MHz": 150, "highest_NQR_line_MHz": 41.4}, "Pd2": {"Vzz_1e21_V_per_m2": 5.96, "asymmetry": 0.58, "isotope": "105Pd", "quadrupole_coupling_size_MHz": 95.2, "highest_NQR_line_MHz": 27.0}, "Cu": {"Vzz_1e21_V_per_m2": -4.65, "asymmetry": 0.13, "Vzz_axis": "along c", "isotope": "63Cu", "quadrupole_coupling_size_MHz": 24.7, "highest_NQR_line_MHz": 12.4}}}, "structure": {"cell": {"a": 9.637, "c": 3.883}, "sites": [["Y", "2a", 0, 0, 0], ["Y", "4g", 0.1737, 0.6737, 0], ["Pd", "2c", 0, 0.5, 0.5], ["Pd", "8j", 0.0731, 0.2137, 0.5], ["Cu", "4g", 0.3805, 0.8805, 0]], "relaxed_in": "r²SCAN", "starting_structure": "a calculated one from the Alexandria database"}, "ground_state": {"method": "r²SCAN", "program": "our DFT code", "energy_above_hull_meV_per_atom": 42, "magnetic_order": "none"}, "notes_on_the_results": {"notes": ["By Löwdin's projections, Cu's d orbitals hold 9.74 electrons, and dxy + dx²−y² − (dxz + dyz)/2 − dz² is −0.01, with z along the axis of Vzz. These counts move charge from anions to cations, so they compare only between sites with like neighbours, and to about 0.03 electron. A positive imbalance makes Vzz more positive, but uneven p orbitals, which aren't counted, often outweigh it.", "The gradient at Pd1 and Pd2 is what is left of large parts that cancel. In our repeats of gradients over 0.3 × 10²¹ V/m² that passed our other checks, our DFT code's and VASP's sizes differed by over a quarter at 3 of 36 sites of Pd and 12 of 55 of Pt.", "At Y1, Y2, Pd1 and Pd2, a coarser mesh of k-points may change the gradient by up to a quarter, or by 0.04 × 10²¹ V/m² where it is small."]}, "run_times": {"this_property": ["Our DFT code, r²SCAN single point with electric field gradients, 2 runs (20 atoms): 36 s (512 k-points) and 43 s (252 k-points) on 16 vCPUs (Intel Xeon).", "Our DFT code, r²SCAN single point (20 atoms, 252 k-points): 45 s on 16 vCPUs (Intel Xeon).", "Together these used 33 vCPU-minutes."]}}